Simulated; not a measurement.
{"property": "adsorption energy", "adsorbate": "SiH3(NMe2)", "adsorbate_name": "(dimethylamino)silane", "adsorbate_formula": "C2H9NSi", "surface": "Pt(111), with a quarter layer of O in fcc hollows (2×2)", "series": ["Adsorption of SiH3(NMe2) on metals with adsorbed O, changing the metal, with its usual cover of O"], "definition": "The energy of the slab with one adsorbate, less those of the relaxed clean slab and the free adsorbate, so that a negative one means binding. It has no zero-point, thermal or spin–orbit term.", "method": "Plane-wave PAW DFT, with a dipole correction and Gaussian smearing of 0.2 eV, extrapolated to none. r²SCAN+rVV10 relaxed the slabs at a cutoff of 570 eV with a shifted 2×2 mesh, and their energies are single points with a Γ-centred 3×3 mesh. rev-vdW-DF2 and vdW-DF2 each relaxed the lowest structure and its references again, with no search of its own (so a looser form may be lower in it) and with the slab scaled to its own lattice, at 510 eV (570 for vdW-DF2). The free adsorbate is in a box, at Γ with 0.01 eV of smearing, relaxed from a conformer that the learned potential OrbMol chose. The DFT code's cutoffs are the middle of a smooth edge, and its single points have its search for lower electronic states. The slab's runs have no spin.", "slab": "The slab was cut from the bulk crystal, with 4 atomic layers. The lowest 2 are held at the bulk's places. Its cell has 64 Pt and 4 O, and one adsorbate on one side, which is 0.94 per nm².", "search": "The learned potential PET-MAD with D3 and another learned potential proposed poses from 240 starts and 48 further moves. DFT took a few steps in 10 trials, and went on to relax 6. The search was for the whole molecule, and didn't look for its reactions, whose products may lie much lower. Starts were put in contact, so a barrier may lie between the gas and a structure here.", "known_errors": "This sort of face wasn't checked against measurements. On others r²SCAN+rVV10 mostly bound small adsorbates too strongly, with mean errors of 23% for atoms, radicals and CO on bare metals, 31% for other molecules there and 41% on bare conducting compounds. Against the RPA on its own structures, on Cu, Ru, Mo and TiN, r²SCAN+rVV10 bound molecules more strongly by 0.42 eV on average (44%, in 38 cases), and atoms and radicals by 0.45 eV (12%, in 17). rev-vdW-DF2 did so by 21% and 13%. In 70 random cases, two searches that were at least as thorough as this one differed by over 0.05 eV in five (by up to 1.2 eV, or about 50%), and in a sixth only one of them found a minimum with the molecule whole. So a lower structure is missed in a few per cent or more. In 25 cases, 1.3 to 2 times the area moved the energy by 0.02 eV on average (1%), and 0.19 at most. On ten metallic faces two more held layers moved CO's and O's energies by 0.06 eV on average (2%), and by 0.13 at most.", "adsorption_energy_eV": {"r²SCAN+rVV10": -1.22, "rev-vdW-DF2": -1.0, "vdW-DF2": -0.73}, "agreement": "The 3 functionals agree on the sign. They span 0.49 eV, or 40% of r²SCAN+rVV10's value.", "lower_product_from_another_start": {"about": "So in r²SCAN+rVV10 the whole adsorbate is at best metastable. The barrier to this wasn't calculated and may be high, and other products may lie lower.", "binding": "It is split into C2H8NSi (bonded to the surface's O and Pt) and OH (with O from the slab, with no bond to the surface). Within the adsorbate 2 Si–H bonds opened and 1 N–H bond formed. Within the slab 3 Pt–O bonds opened.", "energy_from_the_same_zero_eV": {"r²SCAN+rVV10": -5.4, "rev-vdW-DF2": -5.02, "vdW-DF2": -4.2}}, "log10_of_the_desorption_rate_per_s": {"about": "Only an estimate, which takes the binding energy for the barrier. Its prefactor of 1e16 per second is assumed, and could be off by two or three powers of ten. Each 0.1 eV of error in the energy is about another, and r²SCAN+rVV10 mostly binds too strongly, so the true rate is probably higher, and may lie outside the range. A reaction may come first.", "150 °C": {"r²SCAN+rVV10": 1, "range_over_the_functionals": [1, 7]}, "300 °C": {"r²SCAN+rVV10": 5, "range_over_the_functionals": [5, 10]}}, "in_r²SCAN+rVV10": {"geometry": {"about": "A bond here is a distance within 0.4 Å of the sum of two covalent radii, or 0.3 Å with H.", "binding": "Its N is bonded to 1 Pt of the surface.", "bonds_to_the_surface": {"adsorbate N (which had bonds to 2 C and 1 Si) to surface Pt": {"ang": [2.26], "bond_index_ICOBI": [0.32]}}, "height_of_its_lowest_N_over_the_outermost_O_ang": 1.28, "its_most_changed_bonds_free_and_adsorbed_ang": {"Si–N": [[1.717, 1.819]], "C–N": [[1.45, 1.492], [1.45, 1.492]], "Si–H": [[1.483, 1.471], [1.483, 1.471], [1.496, 1.49]]}, "angles_free_and_adsorbed_deg": {"at its bonded N": [[112.9, 120.3, 120.3], [106.4, 106.4, 107.0]]}, "largest_move_in_the_slab_but_for_H_ang": {"Pt": 0.28}, "shortest_distance_to_its_periodic_images_ang": 6.32}, "parts_of_the_energy_eV": {"straining_the_slab": 0.25, "straining_the_adsorbate": 0.32, "between_its_periodic_images_without_the_slab": 0.0, "joining_the_two_in_those_shapes": -1.79}, "rVV10's_term_within_the_whole_eV": -0.6, "bader_charges_e": {"net_on_the_adsorbate's_atoms": 0.29, "at_its_closest_bonds_before_and_after": {"adsorbate N (which had bonds to 2 C and 1 Si)": [-1.54, -1.33], "surface Pt": [-0.06, 0.1]}}, "dipole_of_the_free_adsorbate_debye": 1.03, "work_function_clean_and_covered_eV": [5.89, 4.74], "d_band_centre_of_the_clean_site_from_the_fermi_level_eV": {"Pt": -2.42}, "other_relaxed_structures": [{"binding": "1 of its H is bonded to 1 Pt of the surface.", "closest_bonds": ["adsorbate H (which had bonds to 1 C) to surface Pt, 1.82 Å"], "energy_from_the_same_zero_eV": -0.93}], "structure": {"about": "In Å, from the slab's nearest atom, with z along the outward normal.", "cell_ang": [[11.102, 0.0, 0.0], [-5.551, 9.615, 0.0], [0.0, 0.0, 29.0]], "adsorbate": ["Si -1.47 -0.84 2.99", "H -1.49 -2.26 2.62", "H -2.70 -0.11 2.65", "H -1.21 -0.72 4.45", "C -0.01 1.38 2.80", "N -0.02 -0.01 2.26", "C 1.18 -0.70 2.81", "H 0.88 1.90 2.46", "H 0.00 1.33 3.90", "H -0.90 1.91 2.47", "H 2.08 -0.20 2.46", "H 1.15 -0.66 3.90", "H 1.20 -1.74 2.49"], "nearest_atoms_of_the_slab": ["Pt 0.00 0.00 0.00", "O 0.04 -3.22 0.97", "O -2.78 1.65 0.97", "O 2.80 1.62 0.99", "Pt 2.79 -0.04 -0.18", "Pt 1.36 2.45 -0.19", "Pt -1.34 2.46 -0.19", "Pt 1.46 -2.38 -0.19", "Pt -1.43 -2.38 -0.17", "Pt -2.78 -0.04 -0.16", "Pt -4.11 -2.36 -0.14"]}}, "as_the_other_functionals_relaxed_it": {"rev-vdW-DF2": {"lattice_longer_by_percent": 0.7, "bond_from_its_N_to_Pt_ang": 2.3}, "vdW-DF2": {"lattice_longer_by_percent": 4.9, "binding": "Its N is near enough to the surface's Pt for a long or partial bond.", "distance_from_its_N_to_Pt_ang": 2.59}}, "orbital_levels_from_the_vacuum_eV": {"about": "An empty level within 1.2 eV of the vacuum is left out.", "r²SCAN+rVV10": {"free_adsorbate": {"highest_filled": -5.36}}}, "runs_below": "They are those on the slab with its adsorbate, and any that ran out of memory. The references' had like inputs, and are left out with their warnings. The first steps were stopped after six on purpose, which the DFT code can call a failure.", "run_times": ["relaxations with a learned potential, and not DFT (81 atoms): 11 s on one shared H100.", "search for poses with the learned potential PET-MAD-S 1.6.0 and D3 (81 atoms): 845 s on 16 vCPUs (Intel Xeon).", "r²SCAN+rVV10 first steps from several poses in the DFT code, 3 runs (81 atoms): 606 to 1,586 s each on 8 vCPUs (AMD EPYC, Intel Xeon).", "r²SCAN+rVV10 relaxation, 5 runs (81 atoms): 99 to 1,224 s each on 8 vCPUs (AMD EPYC, Intel Xeon).", "run in the DFT code that needed more memory: 705 s on 8 vCPUs (AMD EPYC).", "r²SCAN+rVV10 single point (81 atoms): 709 s on 16 vCPUs (Intel Xeon).", "r²SCAN+rVV10 single point, 2 runs (81 atoms): 577 to 582 s each on 8 vCPUs (AMD EPYC).", "rev-vdW-DF2 relaxation, 2 runs (81 atoms): 244 to 553 s each on 8 vCPUs (Intel Xeon).", "rev-vdW-DF2 single point, 2 runs (81 atoms): 162 to 284 s each on 8 vCPUs (Intel Xeon).", "vdW-DF2 relaxation, 2 runs (81 atoms): 742 to 760 s each on 8 vCPUs (Intel Xeon).", "vdW-DF2 single point, 2 runs (81 atoms): 73 to 230 s each on 16 vCPUs (AMD EPYC, Intel Xeon)."]}